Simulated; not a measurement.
{"formula": "LaPtAg", "space_group": "Pmma", "property": "plasma frequency and Fermi velocity", "method": {"name": "r²SCAN", "program": "The DFT code and BoltzTraP2 26.3.1", "known_error": "In our tests on 28 metals, its plasma frequencies missed the measured ones by 13% in the median and were mostly too high, most of all in the magnets Fe and FeSn, at 1.7 and 2.6 times the measured."}, "notes": ["BoltzTraP2 interpolated the bands from 616 irreducible k-points. The sums over the Fermi surface are at 300 K, without spin–orbit coupling. The plasma frequency is Drude's, unscreened. All electrons are taken to have one mean free path λ, which isn't calculated. Correlations that make electrons heavier are left out."], "caution": "The crystal's structure or ground state is in some doubt; see the notes after the results.", "values": {"plasma_frequency_eV": 3.93, "rms_fermi_velocity_1e5_m_per_s": 4.88, "resistivity_times_mean_free_path_1e-16_ohm_m2": 16.7, "lowest_plasma_frequency_eV": 3.24, "highest_plasma_frequency_eV": 4.35, "resistivity_times_mean_free_path_along_best_axis_1e-16_ohm_m2": 13.8, "resistivity_times_mean_free_path_along_worst_axis_1e-16_ohm_m2": 26.9}, "structure": {"cell": {"a": 4.454, "b": 3.769, "c": 8.595}, "sites": [["La", "2e", 0.25, 0, 0.2088], ["Pt", "2f", 0.25, 0.5, 0.9016], ["Ag", "2f", 0.25, 0.5, 0.5859]], "relaxed_in": "r²SCAN", "starting_structure": "a calculated one from the Alexandria database"}, "ground_state": {"method": "r²SCAN", "program": "dft", "energy_above_hull_meV_per_atom": 67, "magnetic_order": "none"}, "notes_on_the_results": {"notes": ["The plasma frequency is 4.35 eV along a, 4.10 along c and 3.24 along b, with a root mean square of 3.93. On their own k-mesh, these sums have 0.60 states per eV and atom at the Fermi level.", "The resistivity times λ is 13.8 × 10⁻¹⁶ Ω m² along c, 14.4 along a and 26.9 along b, with a harmonic mean of 16.7.", "The remaining notes are on the crystal's structure and ground state.", "The crystal lies 67 meV per atom above another structure of this formula, one built by analogy with a form of LaPtGa, in space group Pnma."]}, "run_times": {"this_property": ["r²SCAN single point with band energies (6 atoms, 336 k-points, bands at 100 k-points): 43 s on 4 vCPUs (Intel Xeon).", "r²SCAN single point with band energies, 4 runs (6 atoms, 336 k-points): from 14 s (bands at 616 k-points) to 19 s (bands at 252 k-points) on 16 vCPUs (Intel Xeon), summing to 66 s.", "BoltzTraP2, band interpolation and Boltzmann transport, 3 runs (6 atoms, 6 bands): from 5 s (100 irreducible k-points) to 7 s (616 irreducible k-points) on 4 vCPUs (Intel Xeon), summing to 19 s.", "Together these used 22 vCPU-minutes."]}}